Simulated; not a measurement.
{"formula": "ScCrRh2", "space_group": "P4/mmm", "property": "magnetic moments under pressure", "method": {"name": "r²SCAN, from cells of slightly less and more volume with the shape and atoms relaxed, at 0 K", "program": "dft", "known_error": "In our tests of r²SCAN on three strongly magnetic metals, the net moment's fall with pressure was within 12% of the measured one in two of them, but three times too small in YFe₂, and in 29 crystals whose d ln m/d ln V was 1 or more, another meta-GGA found no magnetic order in half, and typically differed by a factor of two in the rest."}, "notes": ["The remaining notes are on the crystal's structure and ground state.", "r²SCAN puts the magnetic metals Cr, Fe and Co too low in energy beside many of their compounds, so one that has been made can seem unstable, most of all where that element is among its competing phases.", "r²SCAN can give a metal moments that are too large, or that the real one lacks, and can choose the wrong order."], "values": {"log_moment_slope_with_log_volume": 0.5, "hydrostatic_bulk_modulus_GPa": 164}, "structure": {"cell": {"a": 4.358, "c": 3.197}, "sites": [["Sc", "1a", 0, 0, 0], ["Cr", "1c", 0.5, 0.5, 0], ["Rh", "2e", 0, 0.5, 0.5]], "relaxed_in": "r²SCAN", "starting_structure": "a calculated one from the Alexandria database"}, "ground_state": {"method": "r²SCAN", "program": "dft", "energy_above_hull_meV_per_atom": 25, "magnetic_order": "antiferromagnetic"}, "notes_on_the_results": {"notes": ["With 2% less and more volume (steps of 0.02 in ln V), and the shape and atoms relaxed, in the same magnetic order, the pressure changes by +3.44 and −3.14 GPa, which is a bulk modulus of 164 GPa. Each 1% of volume changes a by 0.33% and c by 0.35%.", "The integral of the spin density's size, which is 0.97 μB per atom, changes by −0.99% when squeezed and by +0.99% when stretched, so d ln m/d ln V is 0.50."]}, "run_times": {"this_property": ["r²SCAN relaxation in a fixed cell, 7 runs (8 atoms, 9×9×9 k-mesh, spin-polarised, 1 step): 14 to 22 s each on 16 vCPUs (Intel Xeon), summing to 1.9 min."]}}